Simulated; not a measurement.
{"formula": "Ba5MgAu2", "space_group": "I4/mcm", "property": "relaxed structure and formation energy", "method": {"name": "r²SCAN", "program": "dft", "known_error": "On alloys and other crystals with few anions or none in our tests, it missed measured formation enthalpies by 0.05 eV per atom and volumes by 1.5% on average. Its competing phases and elements may have used any of our builds. Put on one zero, their energies agreed within 0.13 meV per atom in nine of ten, but about one magnetic run in fifty ended in another state."}, "notes": ["A learned potential took the relaxation's first steps, and DFT finished it. No distortion of lower symmetry was looked for, except any that an order of spins or orbitals brings, so the crystal may be unstable against one.", "The values with spin–orbit coupling rest on a further run, with no atom moved and the spins started along c. All the others leave it out.", "The hull is built from a list of measured and predicted phases of these elements, in the same method. Most of those were relaxed by a learned potential and then loosely by DFT, which in a few left the potential's cell as it was.", "In our tests the cohesive energies of 22 transition metals missed by 0.4 eV per atom on average, and a compound carries its elements' errors in proportion.", "The states at the Fermi level are averaged over about 0.1 eV.", "A label such as Ba1 counts that element's sites, in the structure's order.", "The formation energy is relative to bcc Ba, hcp Mg and fcc Au.", "Our list of phases has no other structure of this formula, so none was compared.", "r²SCAN can give a metal moments that are too large, or that the real one lacks, and can choose the wrong order."], "caution": "Some of these results are doubtful; see the notes after them.", "structure": {"cell": {"a": 9.114, "c": 16.385}, "sites": [["Ba", "4c", 0, 0, 0], ["Ba", "16l", 0.1612, 0.6612, 0.1332], ["Mg", "4a", 0, 0, 0.25], ["Au", "8h", 0.364, 0.864, 0]], "relaxed_in": "r²SCAN", "before_relaxation": {"source": "a calculated one from the Alexandria database", "space_group": "I4/mcm", "cell": {"a": 9.17, "c": 16.341}, "sites": [["Ba", "4c", 0, 0, 0], ["Ba", "16l", 0.1626, 0.6626, 0.1344], ["Mg", "4a", 0, 0, 0.25], ["Au", "8h", 0.3657, 0.8657, 0]]}}, "values": {"formation_energy_eV_per_atom": -0.427, "energy_above_hull_meV_per_atom": 20, "cohesive_energy_eV_per_atom": 2.77, "band_gap_eV": 0.0, "states_at_fermi_level_per_eV_per_atom": 0.89, "unenhanced_sommerfeld_coefficient_mJ_per_K2_per_mol_of_atoms": 2.1, "density_g_per_cm3": 5.39, "volume_Å3_per_atom": 42.53, "magnetic_order": "ferromagnetic", "kind_of_order_is_decided_in_this_method": false, "net_moment_μB_per_formula_unit": 0.07, "formation_energy_with_spin_orbit_eV_per_atom": -0.429, "band_gap_with_spin_orbit_eV": 0.0, "states_at_fermi_level_with_spin_orbit_per_eV_per_atom": 0.91, "dimensions_of_bonding": 3, "is_polar": false, "nearest_neighbours_Å": {"Ba–Au": 3.41, "Ba–Mg": 3.92}, "neighbours": {"Ba1": "4 Au at 3.54 Å, 8 Ba at 4.06 Å and 2 Mg at 4.10 Å", "Ba2": "3 Au (1 at 3.41 and 2 at 3.49 Å), 2 Mg at 3.92 Å and 3 Ba (2 at 4.06 and 1 at 4.16 Å)", "Mg": "10 Ba (8 at 3.92 and 2 at 4.10 Å)", "Au": "8 Ba (2 at 3.41, 4 at 3.49 and 2 at 3.54 Å) and 1 Au at 3.51 Å"}, "lowest_mixture_of_other_formulas": [{"formula": "Ba3Au", "space_group": "P6_322", "share_of_atoms": 0.75, "formation_energy_eV_per_atom": -0.436, "structure_is_from": "our own calculations"}, {"formula": "BaMg2Au", "space_group": "Cmcm", "share_of_atoms": 0.25, "formation_energy_eV_per_atom": -0.483, "structure_is_from": "OQMD"}], "energy_above_that_mixture_meV_per_atom": 20}, "notes_on_the_results": {"notes": ["A rougher run with slight opposed spins ended close enough in energy to parallel spins that those may not be the lowest, so the kind of order isn't decided.", "The relaxed crystal is itself among the listed phases, one from Alexandria."]}, "run_times": {"relaxation_and_ground_state": ["The learned potential PET-MAD, first guess at the structure, which DFT may not use (16 atoms): 19 s on 4 vCPUs (AMD EPYC).", "r²SCAN single point, 2 runs (16 atoms): 11 s (75 k-points, light settings) and 29 s (16 k-points, spin-polarised) on 4 vCPUs (AMD EPYC).", "r²SCAN single point, 8 runs (spin-polarised, light settings): from 10 s (16 atoms, 4×4×4 k-mesh) to 15 min (32 atoms, 32 k-points) on 16 vCPUs, summing to 22 min.", "r²SCAN relaxation, 3 runs (16 atoms): from 27 s (147 k-points, 4 steps) to 43 s (147 k-points, spin-polarised, 2 steps) on 16 vCPUs, summing to 1.8 min.", "r²SCAN single point with band energies (16 atoms, 147 k-points, bands at 50 k-points, spin-polarised): 49 s on 16 vCPUs (AMD EPYC).", "r²SCAN single point with density of states (16 atoms, 32 k-points, 256-point k-mesh for the density of states, spin-polarised): 31 s on 16 vCPUs (Intel Xeon).", "r²SCAN+SOC single point with density of states (16 atoms, 32 k-points, 256-point k-mesh for the density of states): 53 s on 16 vCPUs (AMD EPYC).", "Together these used 6.9 vCPU-hours."]}}